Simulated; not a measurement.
{"formula": "AgIn2Se4", "space_group": "P-42m", "property": "relaxed structure and formation energy", "method": {"name": "r²SCAN+rVV10", "program": "dft"}, "notes": ["A learned potential took the relaxation's first steps, and DFT finished it. No distortion of lower symmetry was looked for, except any that an order of spins or orbitals brings, so the crystal may be unstable against one.", "The hull is built from a list of measured and predicted phases of these elements, in the same method. Most of those were relaxed by a learned potential and then loosely by DFT, which in a few left the potential's cell as it was.", "In our tests the cohesive energies of 22 transition metals missed by 0.4 eV per atom on average, and a compound carries its elements' errors in proportion.", "The states at the Fermi level are averaged over about 0.1 eV.", "The formation energy is relative to fcc Ag, fcc In and trigonal Se."], "structure": {"cell": {"a": 5.59, "c": 6.255}, "sites": [["Ag", "1a", 0, 0, 0], ["In", "2f", 0.5, 0, 0.5], ["Se", "4n", 0.2735, 0.2735, 0.2341]], "relaxed_in": "r²SCAN+rVV10", "before_relaxation": {"source": "a calculated one from the Alexandria database", "space_group": "P-42m", "cell": {"a": 5.691, "c": 6.399}, "sites": [["Ag", "1a", 0, 0, 0], ["In", "2f", 0.5, 0, 0.5], ["Se", "4n", 0.2707, 0.2707, 0.2376]]}}, "values": {"formation_energy_eV_per_atom": -0.44, "energy_above_hull_meV_per_atom": 88, "cohesive_energy_eV_per_atom": 3.19, "band_gap_eV": 0.0, "states_at_fermi_level_per_eV_per_atom": 0.61, "unenhanced_sommerfeld_coefficient_mJ_per_K2_per_mol_of_atoms": 1.45, "density_g_per_cm3": 5.55, "volume_Å3_per_atom": 27.93, "magnetic_order": "none", "dimensions_of_bonding": 3, "is_polar": false, "nearest_neighbours_Å": {"In–Se": 2.59, "Ag–Se": 2.61}, "neighbours": {"Ag": "4 Se at 2.61 Å [AgSe₄ tetrahedron]", "In": "4 Se at 2.59 Å [InSe₄ tetrahedron, angles 100 to 121°]", "Se": "2 In at 2.59 Å and 1 Ag at 2.61 Å"}, "shortest_distances_of_other_pairs_Å": {"In–In": 3.95}, "lowest_mixture_of_other_formulas": [{"formula": "AgIn3Se5", "space_group": "P1", "share_of_atoms": 0.643, "formation_energy_eV_per_atom": -0.6, "structure_is_by_analogy": true}, {"formula": "AgInSe2", "space_group": "I-42d", "share_of_atoms": 0.286, "formation_energy_eV_per_atom": -0.499, "structure_is_from": "the Materials Project"}, {"formula": "Se", "share_of_atoms": 0.071}], "energy_above_that_mixture_meV_per_atom": 88}, "notes_on_the_results": {"notes": ["Through its 4 Se, Ag shares corners with 8 In. Through its 4 Se, In shares corners with 4 Ag and 4 In (In–Se–In 99°).", "Another structure of this formula, one from the Materials Project in space group I-4, lies 5 meV per atom above the crystal, which counts as a tie, and its volume is about 2% smaller.", "No lower state came from starting with parallel spins."], "on_the_method": {"known_error": "On compounds with a large volume per atom in our tests, it missed measured formation enthalpies by 0.06 eV per atom and volumes by 1.7% on average. Its competing phases and elements may have used any of our builds. Put on one zero, their energies agreed within 0.13 meV per atom in nine of ten, but about one magnetic run in fifty ended in another state."}}, "run_times": {"relaxation_and_ground_state": ["The learned potential PET-MAD, first guess at the structure, which DFT may not use (7 atoms): 14 s on 4 vCPUs (AMD EPYC).", "r²SCAN+rVV10 single point, 5 runs (7 atoms): from 8 s (192 k-points, light settings) to 18 s (192 k-points, spin-polarised, light settings) on 4 vCPUs (AMD EPYC), summing to 72 s.", "r²SCAN+rVV10 relaxation (7 atoms, 192 k-points, 6 steps): 12 s on 16 vCPUs (AMD EPYC).", "r²SCAN+rVV10 single point with band energies (7 atoms, 250 k-points, bands at 125 k-points): 12 s on 16 vCPUs (AMD EPYC).", "Together these used 12 vCPU-minutes."]}}